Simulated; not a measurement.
{"material": "amorphous SiO₂/largely crystalline HfO₂ with an oxide layer of 50% Ba and 50% Tl, at 10.9×10¹⁴ cations/cm²", "family": "thinner and thicker dipole layers between amorphous silica and largely crystalline hafnia", "design": {"dopant": "Tl", "codopant": "Ba", "share": 50, "cations": 12}, "added_cations_1e14_per_cm2": {"Ba": 5.44, "Tl": 5.44}, "method": "Learned potentials made this structure. NEP89 quenched the two films, and PET-MAD relaxed them, and then, with every mass set to 25 u, melted the middle of the stack at 5000 K, held it at 3200 K for 4.5 ps, cooled it to 1400 K in 9 ps and then to 100 K, and relaxed it. r²SCAN at 500 eV (PAW, Γ point, dipole correction) then relaxed it for up to 12 steps, towards 0.12 eV/Å. Atoms tagged 0 stayed where the potentials put them, and those tagged 2 moved as one body. The undoped stacks' and crystalline oxides' values were calculated beforehand in the DFT code, with the same PAW files. A threshold shift is the vacuum step of a blank, which is the same stack with a layer of HfO₂, less this stack's. The blank's layer has as many cations as this one. What HSE06 adds to the blank is taken from a blank with eight. No cell was tested for whether bonds still join the silica to the hafnia.", "check_against_measurements": "At this dose the method failed its check. With La, Al and Y, mean shifts from the blank were 0.37 V off, where predicting no shift gives 0.29, though the three came out in the measured order. From the stack with no layer, which wasn't the check's zero, they were 0.20 V off. The measured values were interpolated or scaled from other doses, and the other elements and quantities are unchecked at this one. No measured shift was compared for Ba. No measured shift was compared for Tl.", "limits": "There is no silicon channel, gate metal or fixed charge, and the layer was put at the interface by hand. The potentials have no explicit long-range electrostatics. PET-MAD's energies favour large dipoles more than r²SCAN's do, so it probably exaggerates differences between layers. The slab's free faces can set its gap. The melt's height is fixed by an assumed volume for each oxide, which the added thickness mostly repeats.", "note": "This is one small glass. Its step scatters from glass to glass by 0.6 to 1.2 V, depending on the layer, so only the mean of many is a prediction. A state's shares are as the DFT code divides it among the atoms, and another division would give other shares.", "zero_of_the_shifts": "The blank only adds HfO₂ to HfO₂, which should shift nothing, yet its vacuum step lies 0.41 ± 0.05 V from that of the stack with no layer, for an unknown cause. So the zero of these shifts is unsure by about that much, and those from the blank were mostly more negative than the measured ones.", "threshold_shift_of_all_cells_V": {"mean": -1.543, "standard_error": 0.081, "cells": 124, "mean_from_the_stack_with_no_layer": -1.138}, "r2SCAN": {"vacuum_step_hafnia_less_silica_eV": -1.353, "slab_gap_eV": 3.257, "highest_filled_state_shares": {"O": 0.79, "Si": 0.02, "Hf": 0.01, "Ba": 0.02, "Tl": 0.15}, "lowest_empty_state_shares": {"O": 0.31, "Si": 0.01, "Hf": 0.02, "Ba": 0.11, "Tl": 0.55}, "threshold_shift_V": -0.172, "largest_force_left_eV_per_angstrom": 0.101, "dopants": {"Ba": {"effective_coordination_number": 5.18, "oxygen_bond_angstrom": 2.667, "share_of_its_oxygens_on_Si": 0.62, "share_of_its_oxygens_on_Hf": 0.38}, "Tl": {"effective_coordination_number": 2.91, "oxygen_bond_angstrom": 2.522, "share_of_its_oxygens_on_Si": 0.5, "share_of_its_oxygens_on_Hf": 0.5}}, "Si_O_Si_bridges": 43, "oxygens_on_one_Si": 10, "O_O_bonds": 0}, "structure_from_the_learned_potentials": {"cell_angstrom": [10.5, 10.5, 31.0], "elements": "O O Si Si O O O O O Si O O O Si Si Si O O Si O Si O O Si O Si O Si O O O O O O O Si Si O Si O Si Si Si O O O Si Si O Si O O O O Si O O Si O O O O O O Si O O O O O Si O Hf O O O O Hf Hf Hf O O O O O Hf O Hf O Hf O O O O Hf Hf O O Hf O O O Hf Hf Hf O O O O Hf O O Hf O O Hf Hf O O O O O O O O Hf O Hf O O O O Hf O O O Hf Hf O Hf O O Hf O Ba Tl Tl Tl Ba O O O Ba O Tl Tl O Ba Tl O O Ba Ba O O", "tags": "010111000101001111101011001110110110000000100001010000011011101101010011221212221111212121112222121211121222112221121122122111121112122122211212111111111111111111111", "positions_angstrom": [[4.548, 9.423, 6.362], [9.814, 3.387, 9.495], [1.286, 8.733, 8.971], [0.448, 2.286, 9.945], [4.895, 0.627, 12.594], [3.75, 0.195, 10.178], [8.358, 1.677, 8.532], [8.595, 7.397, 7.825], [8.01, 4.345, 7.637], [4.721, 5.572, 10.148], [7.079, 8.586, 5.872], [10.481, 1.084, 10.949], [4.397, 6.359, 8.749], [4.321, 5.8, 7.252], [5.251, 6.936, 14.598], [3.697, 10.483, 11.806], [8.849, 8.793, 10.077], [8.176, 4.911, 12.539], [8.951, 6.172, 11.971], [0.946, 1.65, 8.514], [9.345, 7.406, 9.297], [2.76, 8.645, 8.283], [5.993, 1.379, 9.779], [4.308, 4.048, 14.17], [8.089, 6.135, 5.646], [7.242, 4.876, 6.293], [8.052, 10.211, 12.431], [4.369, 1.597, 9.75], [3.775, 8.84, 11.925], [6.336, 0.711, 5.39], [5.686, 8.037, 13.441], [3.218, 5.077, 10.754], [6.229, 2.314, 7.429], [6.316, 8.939, 10.952], [3.021, 3.771, 13.054], [0.662, 1.818, 6.903], [0.393, 9.435, 6.296], [3.767, 2.085, 8.364], [6.037, 2.273, 5.832], [2.039, 2.406, 6.327], [8.977, 3.139, 8.101], [6.831, 1.205, 8.43], [0.842, 10.354, 11.655], [0.237, 0.528, 5.997], [6.647, 10.227, 7.809], [4.456, 2.57, 5.691], [3.451, 2.866, 6.946], [7.896, 8.99, 11.411], [1.895, 8.942, 5.854], [2.929, 3.632, 11.422], [9.952, 2.892, 6.818], [6.951, 3.549, 5.32], [3.434, 4.455, 7.229], [9.718, 8.455, 5.703], [8.378, 7.651, 6.238], [5.787, 4.441, 10.049], [1.514, 3.123, 10.841], [3.227, 8.516, 6.709], [0.273, 9.514, 12.863], [10.338, 6.4, 12.754], [2.23, 0.533, 12.247], [3.613, 6.975, 6.382], [4.661, 5.618, 13.781], [5.021, 6.704, 11.263], [6.135, 9.835, 6.312], [8.992, 6.185, 10.3], [0.512, 7.299, 9.147], [8.115, 7.594, 12.276], [0.296, 9.447, 7.909], [5.799, 5.492, 6.686], [5.266, 8.142, 11.867], [1.333, 9.396, 10.422], [1.42, 0.121, 24.15], [5.255, 8.875, 23.671], [9.032, 8.467, 19.768], [0.052, 0.125, 25.623], [1.151, 7.202, 22.012], [9.257, 1.87, 25.25], [1.419, 7.121, 24.149], [9.257, 8.869, 25.253], [2.981, 7.328, 18.415], [0.691, 2.587, 16.376], [3.626, 1.596, 20.369], [1.056, 8.872, 19.996], [5.3, 7.124, 25.629], [7.812, 7.002, 20.362], [8.112, 0.12, 25.679], [5.324, 5.303, 21.619], [2.532, 1.871, 23.866], [10.313, 5.298, 21.479], [6.014, 0.109, 21.859], [1.898, 0.324, 18.185], [0.052, 7.124, 25.624], [8.112, 3.621, 25.677], [4.004, 8.87, 25.254], [6.668, 7.121, 24.155], [9.191, 0.192, 21.346], [0.005, 5.377, 23.666], [0.186, 1.441, 17.821], [7.78, 1.871, 23.867], [9.111, 2.306, 18.821], [9.024, 5.476, 19.732], [7.78, 3.723, 19.343], [1.42, 3.621, 24.15], [5.251, 8.724, 21.46], [8.111, 7.12, 25.68], [5.3, 0.123, 25.628], [7.781, 5.372, 23.866], [3.557, 9.234, 20.573], [5.305, 2.02, 21.475], [7.782, 8.87, 23.867], [5.3, 3.623, 25.629], [4.004, 5.37, 25.255], [3.189, 3.914, 18.52], [1.142, 3.601, 22.032], [4.005, 1.87, 25.256], [10.193, 1.908, 21.587], [6.506, 7.092, 22.06], [0.005, 8.875, 23.667], [5.254, 5.376, 23.672], [1.428, 5.391, 20.155], [0.052, 3.622, 25.622], [2.859, 3.622, 25.677], [6.417, 5.424, 19.945], [9.149, 7.033, 21.87], [2.206, 0.16, 20.152], [3.984, 3.835, 21.437], [6.669, 0.12, 24.156], [0.985, 1.987, 19.948], [9.134, 3.561, 21.394], [6.302, 8.378, 19.82], [2.86, 0.121, 25.678], [2.396, 7.289, 20.27], [0.005, 1.876, 23.664], [2.533, 8.871, 23.863], [1.208, 0.155, 21.977], [9.256, 5.371, 25.252], [6.668, 3.621, 24.155], [5.253, 1.876, 23.671], [2.412, 3.529, 20.253], [4.048, 6.848, 21.306], [2.859, 7.121, 25.676], [10.185, 8.861, 21.51], [2.532, 5.371, 23.865], [5.009, 5.845, 17.625], [7.881, 4.517, 15.113], [3.891, 9.123, 17.168], [0.113, 8.274, 17.753], [6.928, 2.97, 11.728], [4.077, 2.613, 10.962], [6.826, 3.889, 17.672], [6.526, 6.59, 15.517], [9.047, 8.743, 14.41], [5.614, 3.135, 14.012], [1.595, 4.862, 16.655], [0.385, 2.345, 14.057], [6.408, 2.235, 19.851], [2.161, 6.891, 12.783], [6.228, 0.382, 14.298], [6.448, 3.624, 22.103], [3.976, 7.465, 15.44], [4.695, 2.291, 17.385], [7.703, 0.02, 19.11], [9.609, 10.45, 17.178], [3.731, 3.971, 15.672]]}, "structure_after_r2SCAN": {"cell_angstrom": [10.5, 10.5, 31.0], "elements": "O O Si Si O O O O O Si O O O Si Si Si O O Si O Si O O Si O Si O Si O O O O O O O Si Si O Si O Si Si Si O O O Si Si O Si O O O O Si O O Si O O O O O O Si O O O O O Si O Hf O O O O Hf Hf Hf O O O O O Hf O Hf O Hf O O O O Hf Hf O O Hf O O O Hf Hf Hf O O O O Hf O O Hf O O Hf Hf O O O O O O O O Hf O Hf O O O O Hf O O O Hf Hf O Hf O O Hf O Ba Tl Tl Tl Ba O O O Ba O Tl Tl O Ba Tl O O Ba Ba O O", "tags": "010111000101001111101011001110110110000000100001010000011011101101010011221212221111212121112222121211121222112221121122122111121112122122211212111111111111111111111", "positions_angstrom": [[4.548, 9.423, 6.362], [9.803, 3.395, 9.488], [1.286, 8.733, 8.971], [0.424, 2.288, 9.924], [4.891, 0.623, 12.635], [3.76, 0.226, 10.18], [8.358, 1.677, 8.532], [8.595, 7.397, 7.825], [8.01, 4.345, 7.637], [4.741, 5.558, 10.131], [7.079, 8.586, 5.872], [10.487, 1.093, 10.953], [4.397, 6.359, 8.749], [4.321, 5.8, 7.252], [4.805, 7.1, 14.564], [3.707, 10.492, 11.801], [8.845, 8.771, 10.097], [8.071, 4.834, 12.486], [8.85, 6.112, 11.971], [0.946, 1.65, 8.514], [9.337, 7.393, 9.303], [2.76, 8.645, 8.283], [5.996, 1.403, 9.782], [3.995, 4.204, 14.144], [8.089, 6.135, 5.646], [7.242, 4.876, 6.293], [8.048, 10.147, 12.473], [4.373, 1.628, 9.755], [3.778, 8.846, 11.852], [6.336, 0.711, 5.39], [5.606, 8.044, 13.438], [3.223, 5.103, 10.715], [6.229, 2.314, 7.429], [6.301, 8.975, 10.954], [2.833, 3.812, 12.984], [0.662, 1.818, 6.903], [0.393, 9.435, 6.296], [3.767, 2.085, 8.364], [6.037, 2.273, 5.832], [2.039, 2.406, 6.327], [8.977, 3.139, 8.101], [6.831, 1.205, 8.43], [0.868, 10.367, 11.633], [0.237, 0.528, 5.997], [6.647, 10.227, 7.809], [4.456, 2.57, 5.691], [3.451, 2.866, 6.946], [7.876, 8.952, 11.417], [1.895, 8.942, 5.854], [2.883, 3.666, 11.365], [9.952, 2.892, 6.818], [6.951, 3.549, 5.32], [3.434, 4.455, 7.229], [9.718, 8.455, 5.703], [8.378, 7.651, 6.238], [5.771, 4.394, 10.048], [1.496, 3.155, 10.759], [3.227, 8.516, 6.709], [0.31, 9.44, 12.775], [10.2, 6.349, 12.822], [2.24, 0.537, 12.246], [3.613, 6.975, 6.382], [4.346, 5.754, 13.718], [5.098, 6.684, 11.233], [6.135, 9.835, 6.312], [8.992, 6.17, 10.303], [0.512, 7.299, 9.147], [8.017, 7.54, 12.257], [0.296, 9.447, 7.909], [5.799, 5.492, 6.686], [5.254, 8.131, 11.833], [1.363, 9.416, 10.401], [0.772, -0.498, 23.841], [4.607, 8.256, 23.362], [8.374, 7.9, 19.494], [-0.596, -0.494, 25.314], [0.529, 6.56, 21.704], [8.609, 1.252, 24.941], [0.771, 6.502, 23.84], [8.609, 8.25, 24.944], [2.262, 6.83, 18.086], [0.137, 1.999, 16.066], [2.981, 0.959, 20.147], [0.398, 8.266, 19.719], [4.652, 6.505, 25.32], [7.217, 6.396, 20.086], [7.464, -0.498, 25.369], [4.721, 4.67, 21.328], [1.884, 1.252, 23.557], [9.735, 4.706, 21.162], [5.395, -0.513, 21.522], [1.25, -0.35, 17.885], [-0.596, 6.505, 25.314], [7.464, 3.003, 25.368], [3.356, 8.251, 24.945], [6.02, 6.502, 23.846], [8.546, -0.386, 21.024], [-0.644, 4.758, 23.357], [-0.397, 0.851, 17.487], [7.132, 1.252, 23.558], [8.508, 1.694, 18.495], [8.473, 4.912, 19.43], [7.231, 3.138, 19.054], [0.771, 3.002, 23.84], [4.63, 8.107, 21.14], [7.463, 6.501, 25.371], [4.652, -0.496, 25.318], [7.133, 4.753, 23.557], [2.887, 8.604, 20.359], [4.715, 1.404, 21.127], [7.134, 8.252, 23.558], [4.652, 3.004, 25.32], [3.356, 4.752, 24.946], [2.659, 3.313, 18.25], [0.524, 2.984, 21.717], [3.357, 1.251, 24.947], [9.577, 1.308, 21.264], [5.874, 6.487, 21.761], [-0.643, 8.257, 23.357], [4.606, 4.757, 23.363], [0.843, 4.768, 19.836], [-0.596, 3.004, 25.312], [2.211, 3.003, 25.368], [5.877, 4.78, 19.703], [8.528, 6.436, 21.591], [1.57, -0.456, 19.856], [3.392, 3.208, 21.142], [6.021, -0.499, 23.846], [0.373, 1.37, 19.614], [8.524, 2.966, 21.057], [5.655, 7.728, 19.496], [2.212, -0.498, 25.369], [1.756, 6.69, 19.967], [-0.644, 1.257, 23.355], [1.885, 8.253, 23.554], [0.547, -0.448, 21.671], [8.608, 4.752, 24.942], [6.02, 3.003, 23.846], [4.605, 1.258, 23.362], [1.844, 2.88, 19.944], [3.476, 6.184, 20.838], [2.211, 6.502, 25.367], [9.53, 8.295, 21.216], [1.884, 4.753, 23.556], [4.454, 5.575, 17.606], [7.417, 4.725, 15.248], [3.34, 8.862, 17.098], [-0.553, 7.577, 17.541], [6.718, 2.903, 11.9], [4.045, 2.626, 10.98], [6.389, 3.502, 17.344], [5.828, 6.734, 15.743], [9.189, 8.643, 14.366], [5.311, 3.293, 14.157], [1.014, 4.454, 16.68], [-0.008, 2.738, 13.799], [5.788, 1.676, 19.475], [1.993, 7.007, 12.556], [6.261, -0.006, 14.253], [5.844, 2.99, 21.797], [3.41, 7.783, 14.987], [4.351, 2.088, 16.735], [7.04, -0.585, 18.686], [9.026, 9.861, 16.841], [3.288, 4.147, 15.588]]}, "run_times": ["melt and quench of 2 cells with the learned potential PET-MAD, 64 runs (165 atoms): 3,746 to 5,618 s each on 4 vCPUs (AMD EPYC).", "r²SCAN relaxation, 124 runs (165 atoms): 135 to 843 s each on 16 vCPUs (AMD EPYC, Intel Xeon).", "HSE06 single point, 4 runs (165 atoms): 507 to 550 s each on 16 vCPUs (AMD EPYC)."]}